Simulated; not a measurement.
{"material": "amorphous BaHfO₃ on Ge", "family": "amorphous insulators on silicon, germanium and other cubic channels", "design": {"channel": "Ge", "host": "Ba", "guest": "Hf", "share": 0.5, "nitrogen": 0}, "what": "one periodic stack of amorphous BaHfO₃ and Ge(001), with two interfaces", "formula": "Ba23Hf23Ge88O85", "method": "A stack is periodic, with two abrupt interfaces on Ge(001), and has no native oxide, interlayer, hydrogen or fixed charge. The insulator has just enough extra anions to take the electrons of the faces' cut bonds. The insulator was melted and quenched between the faces by the learned potential PET-MAD, with every mass set to 25 u, under restraints that keep the channel whole, its back bonds free of anions, the anions apart and the film unpolarised. Then r²SCAN relaxed it for up to about eight steps at one k-point, with the channel's inner planes held, and lined up the two sides by the potentials at their atoms. The insulator's edges are medians over 6 cells of the glass alone, which PET-MAD quenched and r²SCAN relaxed. They are from PBE0 with 1/ε∞ of exact exchange, in one snapshot of PET-MAD's zero-point and 300 K vibrations. The channel's edges are HSE06's at r²SCAN's lattice, with the valence edge raised as spin–orbit coupling raises r²SCAN's. The code is our DFT code, but for the channel's lattice and spin–orbit shift and the glass's ε∞, which are VASP's.", "check_against_measurements": {"summary": "This method failed its check, against internal photoemission from one group on 12 channels and photoemission from seven groups on silicon. Between channels, a change in the insulator's conduction edge over the channel's valence edge was 0.68 eV off (root mean square), where 0.5 was allowed and predicting no change gives 0.70. A change of insulator was 0.69 eV off for electrons, against 0.64, and 0.87 for holes, against 0.92. Without silica, both were about twice as far off as predicting no change. Against internal photoemission, the conduction edges of insulators other than silica lay 0.5 eV too low on silicon, on average, and 0.5 eV too high on germanium. Barriers for holes were 0.7 eV too high on average, and Al₂O₃'s and HfO₂'s on silicon 0.9 to 2.3 eV too high. Nine of the alloy channels weren't compared, SiGe among them. The channel's gap, which the barrier for electrons subtracts, is unchecked, as are the density, the permittivity and the bonds.", "properties": {}}, "caveats": ["The potential feels no long-range field, and it sets where the ions near the interface end up, and so the interface's dipole. Melting eight pairs again in r²SCAN moved their mean barriers by up to 0.7 eV, and the standard errors leave that out.", "A stack has a gap if r²SCAN gives it over 0.3 eV at its one k-point. The others are averaged in, and the mean is unsound if they are the majority.", "By our own rule, a cell is partly crystallised if its cations' strongest Bragg peak is over half a perfect crystal's. Glassy ones have 0.15 to 0.4 of it, and some lie between.", "The hybrid's gaps of these glasses can miss those of real films by about 2 eV either way. Silica's is 9.9 eV against a measured 8.9 (Afanas'ev and Stesmans, 2000)."], "against_photoemission": "This very pair wasn't compared. In the check's HfO₂ on Ge, the insulator's conduction edge over the channel's valence edge is 0.52 eV above one group's measured value, and the barrier for holes is within 0.1 eV of what follows from that group's gap of the insulator. In the check's Hf₂La₂O₇ on Ge, the insulator's conduction edge over the channel's valence edge is 0.71 eV above one group's measured value, and the barrier for holes is 0.65 eV below what follows from that group's gap of the insulator. This design may miss by another amount.", "this_stack": {"electron_barrier_ev": 2.334, "hole_barrier_ev": 2.592, "r2scan_gap_at_one_k_point_ev": 0.506}, "mean_of_all_stacks": {"electron_barrier_ev": 2.449, "hole_barrier_ev": 2.478, "percent_with_a_gap": 90.0}, "partly_crystallised": false, "strongest_bragg_peak_of_the_cations": 0.289, "mean_atom_of_the_channel_faces": {"bonds_to_insulator_anions": 1.938, "bonds_to_insulator_cations": 0.0, "bonds_along_the_face": 0.0, "share_with_under_four_bonds": 0.062}, "largest_force_left_ev_angstrom": 0.077, "quench_ps": 13.8, "structure_from_learned_potential": {"lattice_angstrom": [[11.361, 0.0, 0.0], [0.0, 11.361, 0.0], [0.0, 0.0, 35.595]], "sites_fractional": [["Ge", 0.9624, 0.9779, 0.4015], ["Ge", 0.2645, 0.2746, 0.3985], ["Ge", 0.0225, 0.5108, 0.4008], ["Ge", 0.2279, 0.7254, 0.3937], ["Ge", 0.5181, 0.0125, 0.4038], ["Ge", 0.7248, 0.2328, 0.4024], ["Ge", 0.4828, 0.4868, 0.4061], ["Ge", 0.7566, 0.7605, 0.3947], ["Ge", 0.1252, 0.3767, 0.3572], ["Ge", 0.3746, 0.123, 0.3619], ["Ge", 0.112, 0.8738, 0.3598], ["Ge", 0.3759, 0.6124, 0.3583], ["Ge", 0.6151, 0.3757, 0.3622], ["Ge", 0.863, 0.1236, 0.3603], ["Ge", 0.6176, 0.8779, 0.3579], ["Ge", 0.8769, 0.6158, 0.36], ["Ge", 0.9965, 0.2457, 0.321], ["Ge", 0.2464, 0.9988, 0.3217], ["Ge", 0.9951, 0.7467, 0.3193], ["Ge", 0.2485, 0.4979, 0.3176], ["Ge", 0.4985, 0.247, 0.3205], ["Ge", 0.7473, 0.9991, 0.3187], ["Ge", 0.4952, 0.7466, 0.3199], ["Ge", 0.7454, 0.495, 0.3212], ["Ge", 0.125, 0.125, 0.2793], ["Ge", 0.375, 0.375, 0.2793], ["Ge", 0.125, 0.625, 0.2793], ["Ge", 0.375, 0.875, 0.2793], ["Ge", 0.625, 0.125, 0.2793], ["Ge", 0.875, 0.375, 0.2793], ["Ge", 0.625, 0.625, 0.2793], ["Ge", 0.875, 0.875, 0.2793], ["Ge", 0.0, 0.0, 0.2394], ["Ge", 0.25, 0.25, 0.2394], ["Ge", 0.0, 0.5, 0.2394], ["Ge", 0.25, 0.75, 0.2394], ["Ge", 0.5, 0.0, 0.2394], ["Ge", 0.75, 0.25, 0.2394], ["Ge", 0.5, 0.5, 0.2394], ["Ge", 0.75, 0.75, 0.2394], ["Ge", 0.125, 0.375, 0.1995], ["Ge", 0.375, 0.125, 0.1995], ["Ge", 0.125, 0.875, 0.1995], ["Ge", 0.375, 0.625, 0.1995], ["Ge", 0.625, 0.375, 0.1995], ["Ge", 0.875, 0.125, 0.1995], ["Ge", 0.625, 0.875, 0.1995], ["Ge", 0.875, 0.625, 0.1995], ["Ge", 0.0, 0.25, 0.1596], ["Ge", 0.25, 0.0, 0.1596], ["Ge", 0.0, 0.75, 0.1596], ["Ge", 0.25, 0.5, 0.1596], ["Ge", 0.5, 0.25, 0.1596], ["Ge", 0.75, 0.0, 0.1596], ["Ge", 0.5, 0.75, 0.1596], ["Ge", 0.75, 0.5, 0.1596], ["Ge", 0.125, 0.125, 0.1197], ["Ge", 0.375, 0.375, 0.1197], ["Ge", 0.125, 0.625, 0.1197], ["Ge", 0.375, 0.875, 0.1197], ["Ge", 0.625, 0.125, 0.1197], ["Ge", 0.875, 0.375, 0.1197], ["Ge", 0.625, 0.625, 0.1197], ["Ge", 0.875, 0.875, 0.1197], ["Ge", 0.0018, 0.0019, 0.0776], ["Ge", 0.2504, 0.2475, 0.0791], ["Ge", 0.0026, 0.4994, 0.0776], ["Ge", 0.2467, 0.7505, 0.08], ["Ge", 0.5093, 0.9991, 0.0807], ["Ge", 0.7502, 0.248, 0.077], ["Ge", 0.5054, 0.4963, 0.0796], ["Ge", 0.7574, 0.7443, 0.0784], ["Ge", 0.1267, 0.3716, 0.0382], ["Ge", 0.3922, 0.1306, 0.0424], ["Ge", 0.1347, 0.8803, 0.0378], ["Ge", 0.3718, 0.6192, 0.0439], ["Ge", 0.6306, 0.3802, 0.0362], ["Ge", 0.876, 0.1227, 0.0356], ["Ge", 0.6392, 0.8787, 0.0409], ["Ge", 0.8821, 0.6232, 0.0345], ["Ge", 0.9874, 0.2654, 0.9964], ["Ge", 0.298, 0.9858, 0.0032], ["Ge", 0.0041, 0.7643, 0.9957], ["Ge", 0.2712, 0.4831, 0.0009], ["Ge", 0.4881, 0.2691, 0.9978], ["Ge", 0.7786, 0.9706, 0.9945], ["Ge", 0.4932, 0.7573, 0.011], ["Ge", 0.7677, 0.4863, 0.9922], ["O", 0.7117, 0.9777, 0.7538], ["Ba", 0.5034, 0.0296, 0.7215], ["Hf", 0.7774, 0.8376, 0.4788], ["O", 0.7457, 0.4279, 0.8015], ["O", 0.3937, 0.8625, 0.9882], ["O", 0.5561, 0.8447, 0.627], ["O", 0.8899, 0.7897, 0.5144], ["Hf", 0.4951, 0.2295, 0.8437], ["O", 0.1196, 0.6285, 0.412], ["O", 0.0696, 0.7405, 0.951], ["O", 0.6399, 0.7821, 0.5116], ["O", 0.6522, 0.2813, 0.8597], ["O", 0.0662, 0.5208, 0.7573], ["O", 0.1489, 0.5481, 0.6802], ["O", 0.0502, 0.9243, 0.8687], ["O", 0.3322, 0.2661, 0.6265], ["Hf", 0.2423, 0.6948, 0.9243], ["Hf", 0.3624, 0.7916, 0.7645], ["O", 0.2764, 0.8579, 0.9113], ["Ba", 0.2871, 0.2648, 0.9196], ["O", 0.6906, 0.726, 0.4382], ["Ba", 0.7597, 0.3121, 0.6588], ["Hf", 0.158, 0.0854, 0.5581], ["O", 0.6318, 0.7789, 0.9044], ["O", 0.7715, 0.5816, 0.6528], ["O", 0.8467, 0.6363, 0.7656], ["O", 0.789, 0.2707, 0.4433], ["Ba", 0.5505, 0.0736, 0.5202], ["O", 0.5737, 0.6752, 0.9791], ["Ba", 0.458, 0.4655, 0.58], ["O", 0.0115, 0.0303, 0.4436], ["O", 0.8549, 0.3999, 0.7203], ["O", 0.3653, 0.5335, 0.6434], ["O", 0.5271, 0.3298, 0.6631], ["Ba", 0.7499, 0.2241, 0.9244], ["Ba", 0.3903, 0.5775, 0.8443], ["O", 0.7294, 0.0115, 0.9502], ["O", 0.9879, 0.4444, 0.4415], ["Hf", 0.1257, 0.9191, 0.738], ["O", 0.7784, 0.991, 0.5048], ["O", 0.8629, 0.8607, 0.8235], ["O", 0.1951, 0.2132, 0.4364], ["Ba", 0.5648, 0.6695, 0.6731], ["O", 0.1158, 0.8721, 0.793], ["O", 0.2117, 0.0212, 0.6075], ["O", 0.878, 0.3446, 0.876], ["Ba", 0.7455, 0.1861, 0.7901], ["O", 0.2744, 0.0629, 0.5209], ["O", 0.124, 0.3308, 0.8767], ["Hf", 0.2345, 0.1311, 0.6564], ["O", 0.2835, 0.2375, 0.7], ["O", 0.9797, 0.0305, 0.7581], ["O", 0.1235, 0.13, 0.8216], ["O", 0.3904, 0.0361, 0.6547], ["Ba", 0.9347, 0.6429, 0.6978], ["O", 0.6746, 0.9444, 0.5698], ["Ba", 0.0255, 0.2368, 0.7198], ["O", 0.1388, 0.0345, 0.6917], ["O", 0.6221, 0.1209, 0.4172], ["Hf", 0.5839, 0.6294, 0.9234], ["O", 0.6565, 0.6036, 0.5827], ["Hf", 0.0112, 0.2543, 0.8428], ["Hf", 0.8395, 0.6039, 0.6046], ["Ba", 0.6827, 0.7785, 0.7918], ["O", 0.4207, 0.1137, 0.8768], ["O", 0.0898, 0.2477, 0.6411], ["O", 0.2922, 0.6323, 0.7813], ["Hf", 0.367, 0.3795, 0.6741], ["O", 0.0129, 0.6562, 0.623], ["O", 0.4089, 0.635, 0.917], ["Ba", 0.0398, 0.6776, 0.8194], ["O", 0.8905, 0.1195, 0.8412], ["O", 0.9083, 0.433, 0.5984], ["O", 0.6052, 0.5334, 0.8752], ["O", 0.7259, 0.519, 0.9456], ["Ba", 0.2334, 0.9973, 0.4563], ["O", 0.8767, 0.3724, 0.979], ["Ba", 0.0351, 0.8904, 0.6356], ["Hf", 0.885, 0.4679, 0.7688], ["Hf", 0.6166, 0.7715, 0.5675], ["O", 0.038, 0.214, 0.9535], ["O", 0.8121, 0.7782, 0.5885], ["O", 0.9828, 0.8569, 0.7088], ["Hf", 0.8454, 0.9765, 0.719], ["O", 0.2104, 0.5395, 0.9598], ["O", 0.898, 0.8733, 0.9786], ["Ba", 0.9879, 0.2497, 0.4712], ["O", 0.3797, 0.352, 0.8383], ["Ba", 0.0867, 0.9862, 0.9339], ["O", 0.5452, 0.2685, 0.5753], ["O", 0.206, 0.7551, 0.7255], ["Ba", 0.2874, 0.2669, 0.778], ["O", 0.4421, 0.791, 0.5656], ["O", 0.1828, 0.4827, 0.5931], ["O", 0.4378, 0.8074, 0.8132], ["Ba", 0.2805, 0.9541, 0.8442], ["O", 0.8649, 0.0083, 0.6058], ["O", 0.7648, 0.8858, 0.6752], ["Hf", 0.0659, 0.3553, 0.5983], ["O", 0.2886, 0.7875, 0.4336], ["O", 0.372, 0.3765, 0.4153], ["Ba", 0.0126, 0.4799, 0.9153], ["Ba", 0.4751, 0.7264, 0.4645], ["O", 0.9766, 0.3276, 0.7935], ["O", 0.2613, 0.7758, 0.6257], ["Ba", 0.494, 0.962, 0.9272], ["Hf", 0.4893, 0.1764, 0.6175], ["O", 0.533, 0.2123, 0.9551], ["Hf", 0.7111, 0.9624, 0.628], ["O", 0.3042, 0.9579, 0.7528], ["O", 0.501, 0.173, 0.7915], ["O", 0.4826, 0.9564, 0.4482], ["Hf", 0.2121, 0.5758, 0.7341], ["O", 0.8525, 0.8689, 0.4195], ["O", 0.8434, 0.1339, 0.6981], ["O", 0.2806, 0.0632, 0.9613], ["O", 0.026, 0.9823, 0.5475], ["O", 0.3414, 0.457, 0.725], ["Hf", 0.9885, 0.9828, 0.82], ["Hf", 0.7513, 0.4536, 0.856], ["Hf", 0.388, 0.899, 0.6095], ["O", 0.636, 0.1106, 0.6427], ["O", 0.1767, 0.6316, 0.8791], ["O", 0.0908, 0.2499, 0.5553], ["O", 0.4466, 0.0433, 0.583], ["O", 0.3726, 0.3725, 0.983], ["Hf", 0.8591, 0.9252, 0.5528], ["Ba", 0.8492, 0.8046, 0.8942], ["O", 0.4994, 0.7806, 0.7318], ["Hf", 0.1934, 0.6121, 0.6313], ["O", 0.8636, 0.5883, 0.8631]]}, "structure_after_r2scan": {"lattice_angstrom": [[11.361, 0.0, 0.0], [0.0, 11.361, 0.0], [0.0, 0.0, 35.595]], "sites_fractional": [["Ge", 0.9628, 0.9793, 0.4028], ["Ge", 0.2621, 0.2749, 0.3999], ["Ge", 0.0208, 0.5112, 0.4012], ["Ge", 0.228, 0.7251, 0.3958], ["Ge", 0.5164, 0.015, 0.4032], ["Ge", 0.725, 0.235, 0.4033], ["Ge", 0.4837, 0.483, 0.4108], ["Ge", 0.7562, 0.7638, 0.3963], ["Ge", 0.1256, 0.3783, 0.3576], ["Ge", 0.3723, 0.1249, 0.3618], ["Ge", 0.1134, 0.8744, 0.3598], ["Ge", 0.3808, 0.6121, 0.3595], ["Ge", 0.6143, 0.3792, 0.3617], ["Ge", 0.8656, 0.1257, 0.3601], ["Ge", 0.6183, 0.8781, 0.3582], ["Ge", 0.8749, 0.6185, 0.361], ["Ge", 0.9986, 0.2476, 0.3205], ["Ge", 0.247, 0.9995, 0.3212], ["Ge", 0.995, 0.7466, 0.3199], ["Ge", 0.2507, 0.5004, 0.3186], ["Ge", 0.499, 0.2481, 0.321], ["Ge", 0.7477, 0.0001, 0.3193], ["Ge", 0.4956, 0.7468, 0.3199], ["Ge", 0.7461, 0.4963, 0.321], ["Ge", 0.125, 0.125, 0.2793], ["Ge", 0.375, 0.375, 0.2793], ["Ge", 0.125, 0.625, 0.2793], ["Ge", 0.375, 0.875, 0.2793], ["Ge", 0.625, 0.125, 0.2793], ["Ge", 0.875, 0.375, 0.2793], ["Ge", 0.625, 0.625, 0.2793], ["Ge", 0.875, 0.875, 0.2793], ["Ge", 0.0, 0.0, 0.2394], ["Ge", 0.25, 0.25, 0.2394], ["Ge", 0.0, 0.5, 0.2394], ["Ge", 0.25, 0.75, 0.2394], ["Ge", 0.5, 0.0, 0.2394], ["Ge", 0.75, 0.25, 0.2394], ["Ge", 0.5, 0.5, 0.2394], ["Ge", 0.75, 0.75, 0.2394], ["Ge", 0.125, 0.375, 0.1995], ["Ge", 0.375, 0.125, 0.1995], ["Ge", 0.125, 0.875, 0.1995], ["Ge", 0.375, 0.625, 0.1995], ["Ge", 0.625, 0.375, 0.1995], ["Ge", 0.875, 0.125, 0.1995], ["Ge", 0.625, 0.875, 0.1995], ["Ge", 0.875, 0.625, 0.1995], ["Ge", 0.0, 0.25, 0.1596], ["Ge", 0.25, 0.0, 0.1596], ["Ge", 0.0, 0.75, 0.1596], ["Ge", 0.25, 0.5, 0.1596], ["Ge", 0.5, 0.25, 0.1596], ["Ge", 0.75, 0.0, 0.1596], ["Ge", 0.5, 0.75, 0.1596], ["Ge", 0.75, 0.5, 0.1596], ["Ge", 0.125, 0.125, 0.1197], ["Ge", 0.375, 0.375, 0.1197], ["Ge", 0.125, 0.625, 0.1197], ["Ge", 0.375, 0.875, 0.1197], ["Ge", 0.625, 0.125, 0.1197], ["Ge", 0.875, 0.375, 0.1197], ["Ge", 0.625, 0.625, 0.1197], ["Ge", 0.875, 0.875, 0.1197], ["Ge", 0.0006, 0.0015, 0.0784], ["Ge", 0.2483, 0.2497, 0.08], ["Ge", 0.0021, 0.4985, 0.078], ["Ge", 0.2476, 0.7505, 0.0797], ["Ge", 0.508, 0.9999, 0.0811], ["Ge", 0.7477, 0.2492, 0.0783], ["Ge", 0.5025, 0.4992, 0.0799], ["Ge", 0.7574, 0.7443, 0.0793], ["Ge", 0.1229, 0.3689, 0.0376], ["Ge", 0.3894, 0.1343, 0.0439], ["Ge", 0.1334, 0.8825, 0.0382], ["Ge", 0.3713, 0.6197, 0.0418], ["Ge", 0.6269, 0.38, 0.0377], ["Ge", 0.8694, 0.1208, 0.0375], ["Ge", 0.6373, 0.8763, 0.0419], ["Ge", 0.8815, 0.6237, 0.0355], ["Ge", 0.9739, 0.263, 0.9974], ["Ge", 0.2903, 0.9974, 0.0042], ["Ge", 0.0038, 0.7634, 0.9973], ["Ge", 0.2702, 0.4771, 0.0007], ["Ge", 0.4883, 0.2671, 0.9989], ["Ge", 0.7764, 0.9672, 0.9956], ["Ge", 0.4884, 0.7659, 0.0098], ["Ge", 0.7634, 0.4882, 0.9951], ["O", 0.7194, 0.9661, 0.7574], ["Ba", 0.5213, 0.0125, 0.7184], ["Hf", 0.7772, 0.8406, 0.4806], ["O", 0.7458, 0.4224, 0.8002], ["O", 0.3902, 0.879, 0.9922], ["O", 0.5493, 0.8474, 0.627], ["O", 0.8824, 0.7897, 0.5181], ["Hf", 0.5018, 0.2114, 0.8422], ["O", 0.122, 0.625, 0.4126], ["O", 0.0666, 0.7336, 0.9527], ["O", 0.6358, 0.7947, 0.5124], ["O", 0.6543, 0.2724, 0.859], ["O", 0.0667, 0.5201, 0.7545], ["O", 0.1482, 0.5546, 0.6783], ["O", 0.054, 0.9213, 0.8699], ["O", 0.3283, 0.2678, 0.6249], ["Hf", 0.2407, 0.6846, 0.9239], ["Hf", 0.3583, 0.7946, 0.7656], ["O", 0.2767, 0.8498, 0.9156], ["Ba", 0.3048, 0.2612, 0.9164], ["O", 0.6893, 0.7296, 0.4395], ["Ba", 0.755, 0.3144, 0.6591], ["Hf", 0.1514, 0.0903, 0.5589], ["O", 0.6346, 0.7688, 0.8956], ["O", 0.7613, 0.5844, 0.6525], ["O", 0.8489, 0.6344, 0.7667], ["O", 0.7826, 0.2717, 0.4453], ["Ba", 0.5498, 0.0825, 0.5214], ["O", 0.5558, 0.7215, 0.9688], ["Ba", 0.4586, 0.4664, 0.5768], ["O", 0.0113, 0.0337, 0.4445], ["O", 0.8555, 0.4035, 0.7195], ["O", 0.3592, 0.5364, 0.6376], ["O", 0.5227, 0.336, 0.6604], ["Ba", 0.7533, 0.2141, 0.9243], ["Ba", 0.3844, 0.5564, 0.842], ["O", 0.7266, 0.0029, 0.9511], ["O", 0.9819, 0.4451, 0.4416], ["Hf", 0.1258, 0.9204, 0.7376], ["O", 0.7821, 0.995, 0.5055], ["O", 0.872, 0.8509, 0.8246], ["O", 0.1916, 0.2168, 0.438], ["Ba", 0.5488, 0.6638, 0.6739], ["O", 0.1224, 0.8693, 0.7931], ["O", 0.2094, 0.0255, 0.6079], ["O", 0.8784, 0.3376, 0.8756], ["Ba", 0.7512, 0.182, 0.7877], ["O", 0.2659, 0.0695, 0.5212], ["O", 0.1231, 0.3189, 0.88], ["Hf", 0.2319, 0.1378, 0.6561], ["O", 0.2717, 0.2547, 0.6988], ["O", 0.9843, 0.0282, 0.7591], ["O", 0.1285, 0.1238, 0.823], ["O", 0.387, 0.0421, 0.6549], ["Ba", 0.931, 0.6419, 0.6975], ["O", 0.6704, 0.9534, 0.5702], ["Ba", 0.0249, 0.2418, 0.7192], ["O", 0.1396, 0.0403, 0.6926], ["O", 0.621, 0.1232, 0.4152], ["Hf", 0.5814, 0.6281, 0.9198], ["O", 0.651, 0.6097, 0.5806], ["Hf", 0.0143, 0.249, 0.843], ["Hf", 0.8288, 0.6079, 0.6046], ["Ba", 0.6821, 0.773, 0.7964], ["O", 0.4313, 0.0986, 0.8773], ["O", 0.0824, 0.2486, 0.6394], ["O", 0.2872, 0.6331, 0.7812], ["Hf", 0.3629, 0.3886, 0.671], ["O", 0.0037, 0.6593, 0.6221], ["O", 0.4054, 0.6235, 0.9134], ["Ba", 0.0412, 0.6726, 0.8173], ["O", 0.8945, 0.1148, 0.8404], ["O", 0.8954, 0.4355, 0.5992], ["O", 0.6032, 0.5188, 0.875], ["O", 0.7143, 0.5323, 0.9504], ["Ba", 0.2337, 0.0004, 0.4568], ["O", 0.868, 0.3752, 0.9801], ["Ba", 0.0349, 0.8934, 0.6352], ["Hf", 0.8872, 0.4665, 0.7684], ["Hf", 0.6101, 0.7802, 0.5687], ["O", 0.0045, 0.2021, 0.9541], ["O", 0.7995, 0.7874, 0.5923], ["O", 0.9834, 0.8579, 0.708], ["Hf", 0.8458, 0.975, 0.7208], ["O", 0.2112, 0.5326, 0.9592], ["O", 0.8972, 0.8717, 0.9806], ["Ba", 0.9851, 0.2523, 0.4734], ["O", 0.3799, 0.3274, 0.8378], ["Ba", 0.0827, 0.9835, 0.9353], ["O", 0.5455, 0.268, 0.5748], ["O", 0.2073, 0.7585, 0.7251], ["Ba", 0.2905, 0.2071, 0.7761], ["O", 0.4362, 0.8, 0.5647], ["O", 0.169, 0.4817, 0.5913], ["O", 0.4344, 0.8031, 0.8142], ["Ba", 0.2812, 0.939, 0.8487], ["O", 0.8603, 0.0141, 0.6079], ["O", 0.7529, 0.8941, 0.6781], ["Hf", 0.0521, 0.3563, 0.5969], ["O", 0.2852, 0.7871, 0.4359], ["O", 0.3723, 0.3724, 0.417], ["Ba", 0.01, 0.4712, 0.9156], ["Ba", 0.4742, 0.7357, 0.4667], ["O", 0.9799, 0.328, 0.7943], ["O", 0.254, 0.7785, 0.6241], ["Ba", 0.5013, 0.9438, 0.9281], ["Hf", 0.4863, 0.1797, 0.6176], ["O", 0.5368, 0.2097, 0.9569], ["Hf", 0.7071, 0.9635, 0.629], ["O", 0.3052, 0.9652, 0.7534], ["O", 0.511, 0.1529, 0.7903], ["O", 0.4776, 0.9618, 0.4475], ["Hf", 0.2147, 0.5797, 0.7324], ["O", 0.8542, 0.8708, 0.4204], ["O", 0.8322, 0.1377, 0.7044], ["O", 0.2695, 0.0725, 0.9622], ["O", 0.0235, 0.981, 0.5506], ["O", 0.3585, 0.486, 0.718], ["Hf", 0.9931, 0.9767, 0.8207], ["Hf", 0.7506, 0.4436, 0.8548], ["Hf", 0.3811, 0.9045, 0.6092], ["O", 0.6316, 0.1121, 0.6438], ["O", 0.1724, 0.6276, 0.8784], ["O", 0.0752, 0.2505, 0.5537], ["O", 0.4421, 0.0478, 0.5828], ["O", 0.3736, 0.3692, 0.9833], ["Hf", 0.8544, 0.9303, 0.5547], ["Ba", 0.8561, 0.7914, 0.8943], ["O", 0.4954, 0.7833, 0.7328], ["Hf", 0.1853, 0.6141, 0.6283], ["O", 0.8615, 0.5793, 0.863]]}, "definitions": "The barrier for holes is the channel's valence edge less the insulator's, and that for electrons is the insulator's conduction edge less the channel's. By our own rule, the glass's valence edge passes over one filled level for every 20 anions, which in oxides usually puts it 0.2 to 0.7 eV under the highest, and with nitrogen can put it further. Its conduction edge passes over up to as many empty levels that are spread over fewer than ten atoms.", "run_times": ["r²SCAN and HSE06 on the channel's crystal in our DFT code (8 atoms): 44 s on 16 vCPUs (Intel Xeon).", "melt, quench and vibrations of the glass with PET-MAD, 6 runs (95 atoms): 847 to 1,868 s each on 4 vCPUs (AMD EPYC, Intel Xeon).", "r²SCAN relaxation of the glass in our DFT code, 6 runs (95 atoms): 130 to 1,600 s each on 16 vCPUs (AMD EPYC, Intel Xeon).", "levels of the glass in our DFT code, once with HSE06 and twice with dielectric-dependent PBE0, 6 runs (95 atoms): 449 to 1,434 s each on 16 vCPUs (AMD EPYC, Intel Xeon).", "melt and quench of the insulator on the channel with PET-MAD, 10 runs (219 atoms): 975 to 1,292 s each on 16 vCPUs (AMD EPYC).", "r²SCAN relaxation of the stack in our DFT code, 10 runs (219 atoms): 273 to 597 s each on 16 vCPUs (AMD EPYC)."]}